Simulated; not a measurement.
{"formula": "Cs2RbGe2Br7", "space_group": "C2/m", "property": "point defect", "of": {"defect": "Rb on Cs's site"}, "method": {"name": "HSE06 supercell at one k-point, with the atoms held where r²SCAN+rVV10 left them after a search in PBEsol, and corrected for its size", "program": "VASP 6.6.1, with our DFT code for the band gap and the permittivities, and pydefect 0.10.1 for the correction"}, "notes": ["Charges from +2 to −2 were calculated, in a supercell of 48 atoms whose images lie 11.0 Å apart. There, at one mean-value k-point, away from Γ, VASP relaxed 15 defect structures with PBEsol, and then, with r²SCAN+rVV10, the best at each charge that the defect held. A relaxation stops, often at its first step in the second functional, once it is predicted to gain under 4 meV more in the first or 8 meV in the second, and that gain is counted. One that runs out of steps may have up to 50 meV left. The size correction (after Kumagai and Oba) uses a static permittivity of 19 to 29 by axis.", "VASP then ran HSE06 on one of the defect's structures and on the perfect cell, with the atoms held. Those are the states that were stable in r²SCAN or might become so, and the hybrid hasn't tested any other charge. The valence-band top is the perfect cell's highest level, moved by r²SCAN's step from its k-point to the true top, and the gap of 1.8 eV is HSE06's by our DFT code.", "An electron that might trap itself beside it wasn't sought. Only the nearest neighbours are listed, so longer bonds may be left out.", "The remaining notes are on the crystal's structure and ground state.", "The gap of a halide in r²SCAN+rVV10 is typically 25 to 35% too narrow, by our tests."], "values": {"host_band_gap_eV": 1.77, "stable_charges": [0], "transition_levels": []}, "structure": {"cell": {"a": 7.816, "b": 7.761, "c": 14.751, "beta": 104.49}, "sites": [["Cs", "4i", 0.179, 0, 0.3608], ["Rb", "2a", 0, 0, 0], ["Ge", "4i", 0.388, 0, 0.8049], ["Br", "2b", 0, 0.5, 0], ["Br", "4i", 0.3012, 0, 0.611], ["Br", "8j", 0.1673, 0.2425, 0.8144]], "relaxed_in": "r²SCAN+rVV10", "starting_structure": "a calculated one from the Alexandria database"}, "ground_state": {"method": "r²SCAN+rVV10", "program": "our DFT code", "energy_above_hull_meV_per_atom": 22, "magnetic_order": "none"}, "notes_on_the_results": {"notes": ["The defect is neutral at every Fermi level, with no level found in the gap. No positive state was found to be stable in the gap. No negative state was found to be stable in the gap.", "Counting from the valence-band top, the study from r²SCAN+rVV10's energies, in the same gap, has no level in the gap.", "At a charge of 0, it has 9 Br at 3.58 to 3.95 Å, where Cs had 9 Br at 3.57 to 3.98 Å."], "on_the_method": {"known_error": "This sort of defect wasn't checked systematically, but donors' levels deeper than 0.1 eV were 0.3 eV from measured ones on average, and anion vacancies' 0.5 eV."}}, "run_times": {"this_property": ["Our DFT code, r²SCAN single point, 2 runs (12 atoms): 13 s (24 k-points) and 27 s (96 k-points) on 4 vCPUs (Intel Xeon).", "Our DFT code, r²SCAN single point with band energies (12 atoms, 24 k-points, bands at 78 k-points): 15 s on 16 vCPUs (Intel Xeon).", "Our DFT code, r²SCAN single point with band energies, 3 runs (12 atoms): from 19 s (48 k-points, bands at 4 k-points) to 24 s (24 k-points, bands at 30 k-points) on 4 vCPUs (Intel Xeon), summing to 66 s.", "Our DFT code, HSE06 single point (12 atoms, 48 k-points): 2.2 min on 32 vCPUs (Intel Xeon).", "Our DFT code, r²SCAN DFPT Γ-point phonons, permittivity and Born charges with their ground state (12 atoms, 72 k-points, 432-point k-mesh for the density and further k-points of its own for the field's response): 6.2 min on 16 vCPUs (Intel Xeon).", "Our DFT code, r²SCAN DFPT Γ-point phonons with their ground state (12 atoms, 243 k-points): 2.9 min on 16 vCPUs (Intel Xeon).", "pydefect, finite-size charge corrections, 14 runs: 2 to 3 s each on 4 vCPUs (AMD EPYC), summing to 30 s.", "Its runs, timed or not, include those on the perfect crystal, and the semilocal search for the defect's structures."]}}